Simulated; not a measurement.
{"formula": "Mg5Zn4", "space_group": "C2/m", "property": "optical response and colour of a metal", "method": {"name": "r²SCAN", "program": "dft", "known_error": "In our tests on 21 metals, its reflectance near 633 nm missed the measured one by 4 percentage points in the median, but by 19 to 28 in copper, TiN and AuAl₂, and in an earlier test by 38 in VN."}, "notes": ["The spectrum is that of independent particles, without local fields or spin–orbit coupling. The free electrons' damping isn't calculated, but taken as 0.1 eV. The transitions between bands are smeared by 0.1 eV, and their lifetimes, which would smooth peaks and dips, are left out.", "A reflectance is a flat surface's at normal incidence, and the colour is that of its mirror reflection in daylight. They and ε are means over polarisations. The film is free-standing and has that mean ε, and the sunlight is AM1.5G. The sphere is far smaller than the wavelength, and a value for a range is a mean over photon energy. The dip is the lowest clear local minimum from 390 to 750 nm, and its place is only rough.", "The lowest plasmon is taken as the first energy at which ε₁ rises through zero with an ε₂ under 2, or under 5 if that zero is sharp. The strongest peak of energy loss can lie far higher. Over 8 eV ε₁ often grazes zero, so the plasmon can be many eV wide, and another zero could have counted. Its energy hasn't been tested against measurement."], "values": {"unscreened_plasma_energy_of_free_electrons_eV": 6.71, "least_unscreened_plasma_energy_over_polarisations_eV": 5.66, "polarisation_of_plasmon_and_onset": "in the direction in which the crystal conducts best", "lowest_plasmon_eV": 11.43, "interband_onset_eV": null, "reflectance_percent": {"450 nm": 83, "550 nm": 80, "633 nm": 77, "650 nm": 77}, "permittivity_at_633_nm": {"ε1": -24, "ε2": 23}, "dip_in_reflectance": {"wavelength_nm": 650, "reflectance_percent": 77}, "interband_ε2": {"0.5 eV": 127, "0.75 eV": 70, "1 eV": 45, "1.25 eV": 34, "1.5 eV": 32, "2 eV": 22, "3 eV": 6.1, "5 eV": 1.4}, "plasmonic_quality_−ε1/ε2_at_633_nm": 1.0, "colour_CIELAB": {"L*": 92, "a*": -1, "b*": -2, "C*": 2}, "sunlight_absorbed_by_an_opaque_piece_percent": 18, "daylight_through_a_10_nm_film_percent": 16, "width_of_hyperbolic_range_eV": 0.0, "absorption_of_a_small_sphere_in_water_um2_per_um3": {"400 to 700 nm": 7.3, "700 to 1350 nm": 2.4}, "mean_interband_ε2_from_800_to_2500_nm": 55}, "structure": {"cell": {"a": 9.726, "b": 4.378, "c": 8.739, "beta": 112.47}, "sites": [["Mg", "2a", 0, 0, 0], ["Mg", "4i", 0.1052, 0, 0.3968], ["Mg", "4i", 0.2368, 0, 0.8259], ["Zn", "4i", 0.3806, 0, 0.3815], ["Zn", "4i", 0.4611, 0, 0.1486]], "relaxed_in": "r²SCAN", "starting_structure": "a calculated one from the Alexandria database"}, "ground_state": {"method": "r²SCAN", "program": "dft", "energy_above_hull_meV_per_atom": 76, "magnetic_order": "none"}, "notes_on_the_results": {"notes": ["The free electrons' plasma energy is 6.71 eV (7.4 nearly perpendicular to the ab plane, 7.0 along b and 5.7 at 5° from a). The plasmon is given for light polarised in the direction in which the crystal conducts best. With the transitions between bands, the lowest plasmon lies at 11.43 eV, where that polarisation's ε₁ rises through zero and ε₂, with the free electrons' part, is 0.29.", "For light polarised in the direction in which the crystal conducts best, the ε₂ of the transitions between bands is already over 1 at 0.3 eV, the lowest energy that is looked at, so no onset is given. A clear window, in which it stays under 1 just above the plasmon, is looked for only where the plasmon lies under 5 eV.", "At 633 nm, by axis, ε is −32 + 17i nearly perpendicular to the ab plane, −28 + 25i at 7° from a and −11 + 27i along b. Depending on the polarisation, the reflectance runs from 67 to 86%, a contrast of 19 points.", "The absorption of a small sphere of it in water has no strong, clear peak between 0.5 and 5 eV, but rises to 200 μm² per μm³ by 5 eV. The sphere's plasmon needs ε₁ near −3.5 and a small ε₂."]}, "run_times": {"this_property": ["r²SCAN single point with independent-particle optics (9 atoms, 400 k-points, 200-point k-mesh for the optics, 102 bands, k·p interpolation between the k-points): 44 s on 16 vCPUs (AMD EPYC)."]}}